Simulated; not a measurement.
{"formula": "SrBiSe2F", "space_group": "P4/nmm", "property": "orbital make-up of the electronic states", "method": {"name": "r²SCAN+rVV10, with Löwdin's projections of the states", "program": "our DFT code", "known_error": "In our tests on 61 crystals, our DFT code and VASP agreed within 0.05 eV on a centre and 1 point on a share nine times in ten, but another choice of orbitals often changes a share by 10 to 60% of itself, and typically moves a centre by 0.1 eV, or by 0.3 for an early metal's d and 0.7 for a metal's p."}, "notes": ["Our DFT code projects the states on free atoms' orbitals, made orthogonal by Löwdin's method, and our own script averages over energy, so counts and shares are approximate.", "A shell's centre is the mean energy of the middle 80% of its filled states, over all its element's atoms, and its marks are the means around their 10% and 90% points. Its count includes its share of the bonds, so a formally empty shell has one too.", "What a shell has below the lowest energy that is counted, as in the 2s bands of N, O and F, is left out, so its count can be short.", "Energies are from the valence-band top, and states are counted down to −12 eV, or −17 for Bi 6s. A shell may have gaps between its marks, so its centre is a mean and needn't be a level. Weight in a distant band can pull a mark far out, and the centre too.", "The shares of the highest filled and the lowest empty state are means over any states that are degenerate with them. Those within 0.3 eV can differ, since a flatter band nearby can outweigh that state.", "The rest of the states lies in shells that aren't named, such as most elements' outer s, or in no orbital, as between the atoms. Most metals' empty p shells aren't projected on, so their neighbours' counts and shares take in part of that weight.", "The empty d shell of Sr is projected on for the shares, and not for the counts.", "The d shell of Sr is wide enough to take in part of the neighbours' states, so its weight in the filled states can be too high.", "These states are calculated without spin–orbit coupling, which would split Bi 6p and Se 4p, and could mix or swap the make-up of the band edges.", "The remaining notes are on the crystal's structure and ground state.", "The ground state's two gaps alone don't show whether spin–orbit coupling has inverted the bands.", "Without spin–orbit coupling, the gap in r²SCAN+rVV10 of a compound of Pb, Bi or Po can be far wider than the real one, as it is in PbTe and Bi₂Te₃.", "With spin–orbit coupling a gap in r²SCAN+rVV10 is usually too narrow, unless the bands are inverted, so it needn't be nearer the real one than the gap without."], "structure": {"origin_choice": 2, "cell": {"a": 4.143, "c": 14.498}, "sites": [["Sr", "2c", 0.25, 0.25, 0.0959], ["Bi", "2c", 0.25, 0.25, 0.6334], ["Se", "2c", 0.25, 0.25, 0.396], ["Se", "2c", 0.25, 0.25, 0.8141], ["F", "2a", 0.75, 0.25, 0]], "relaxed_in": "r²SCAN+rVV10", "starting_structure": "a calculated one, made by putting other elements into a structure from the Materials Project or the Crystallography Open Database and relaxing it with the learned potential PET-OMat"}, "values": {"filled_shells": {"Bi 6s": {"electrons_per_atom": 1.9, "centre_eV": -10.35, "lower_mark_eV": -13.4, "upper_mark_eV": -4.2}, "Bi 6p": {"electrons_per_atom": 2.1, "centre_eV": -3.12, "lower_mark_eV": -5.1, "upper_mark_eV": -1.5}, "Se 4p": {"electrons_per_atom": 4.8, "centre_eV": -1.7, "lower_mark_eV": -4.0, "upper_mark_eV": -0.5}, "F 2p": {"electrons_per_atom": 5.8, "centre_eV": -4.64, "lower_mark_eV": -5.1, "upper_mark_eV": -4.0}}, "shares_within_0.3_eV_of_the_valence_band_top_percent": {"Se 4p": 76, "Bi 6s": 12, "Bi 6p": 6, "Sr 4d": 2, "F 2p": 1, "the rest": 2}, "shares_within_0.3_eV_of_the_conduction_band_bottom_percent": {"Bi 6p": 65, "Se 4p": 16, "Sr 4d": 1, "Bi 6s": 1, "the rest": 16}, "shares_of_the_highest_filled_state_percent": {"Se 4p": 76, "Bi 6s": 19, "Bi 6p": 3, "the rest": 1}, "shares_of_the_lowest_empty_state_percent": {"Bi 6p": 67, "Se 4p": 11, "Sr 4d": 1, "the rest": 20}}, "ground_state": {"method": "r²SCAN+rVV10", "program": "our DFT code", "energy_above_hull_meV_per_atom": 7, "magnetic_order": "none"}, "run_times": {"this_property": ["Our DFT code, r²SCAN+rVV10 single point with density of states, 2 runs (10 atoms, 147 k-points, 784-point k-mesh for the density of states): 17 to 19 s each on 16 vCPUs (AMD EPYC).", "Of these, the runs added for the analysis of the shells (methods run: r²SCAN+rVV10) used 5.1 vCPU-minutes.", "Of these, the runs added for the analysis of the band edges (methods run: r²SCAN+rVV10) used 4.5 vCPU-minutes.", "A calculation may also rest on runs that weren't added for it."]}}